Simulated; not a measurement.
{"formula": "RaMnI4", "space_group": "I4_1/amd", "property": "magnetic ground state among collinear orders", "method": {"name": "r²SCAN+U+rVV10 (U = 1.7 eV on Mn)", "program": "dft", "known_error": "On oxides and halides with a U in our tests, it told rightly whether a magnet has a net moment or is an antiferromagnet in 158 of 184, missed measured ordered moments by 0.3 μB on average, and gave an order to 10 of 11 that really have none."}, "notes": ["The moments are spins alone, and a site's is that within a sphere whose radius is about 0.4 of its atom's shortest bond.", "The values with spin–orbit coupling rest on a further run, with no atom moved and the spins started along c. All the others leave it out.", "Nearly all the compounds of Ra from which the hull is built are copies of like elements' compounds, so a missing competing phase is likelier than usual.", "In our tests on five chlorides and bromides, the gap in r²SCAN with a U was up to 1.5 eV too narrow.", "With spin–orbit coupling a gap in r²SCAN+U+rVV10 is usually too narrow, so it needn't be nearer the real one than the gap without."], "caution": "Some of these results are doubtful; see the notes after them.", "values": {"magnetic_order": "antiferromagnetic", "kind_of_order_is_decided_in_this_method": true, "net_moment_μB_per_formula_unit": 0.0, "site_moments_μB": {"Mn": [4.5, -4.5]}, "with_spin_orbit": {"sizes_of_spin_moments_μB": {"Mn": 4.5}}, "without_it_on_the_same_k_points": {"sizes_of_spin_moments_μB": {"Mn": 4.5}}, "list_of_orders": [{"order": "the ground state's order (spins opposed in all of the Mn–Mn pairs at 6.07 Å)", "energy_meV_per_magnetic_atom": -0.9}, {"order": "spins opposed in 1/4 of the Mn–Mn pairs at 6.07 Å", "energy_meV_per_magnetic_atom": -0.8}, {"order": "spins opposed in 3/4 of the Mn–Mn pairs at 6.07 Å", "energy_meV_per_magnetic_atom": -0.6}, {"order": "spins opposed in half of the Mn–Mn pairs at 6.07 Å", "energy_meV_per_magnetic_atom": -0.6}, {"order": "parallel spins", "energy_meV_per_magnetic_atom": 0}]}, "structure": {"origin_choice": 2, "cell": {"a": 11.156, "c": 9.55}, "sites": [["Ra", "4a", 0, 0.75, 0.125], ["Mn", "4b", 0, 0.25, 0.375], ["I", "16h", 0, 0.0641, 0.194]], "relaxed_in": "r²SCAN+U+rVV10 (U = 1.7 eV on Mn)", "starting_structure": "a guess, made by putting other elements into another crystal's structure, with its cell estimated from like compounds, by learned potentials and a fit to DFT's volumes"}, "ground_state": {"method": "r²SCAN+U+rVV10", "program": "dft", "energy_above_hull_meV_per_atom": 89}, "notes_on_the_results": {"notes": ["By their coarse meshes of k-points, the list's energies can be several meV off.", "The lowest orders that were compared lie within 1 meV per magnetic atom of each other, so in this method the crystal would order only below about 10 K, if at all, unless other pairs of spins couple more strongly.", "Spins are opposed in all of the Mn–Mn pairs at 6.07 Å. The spins form alternating (110) layers, 3.9 Å apart. With its spins parallel, the net moment is 5.00 μB per formula unit, which counts the spin outside the spheres too.", "This is the lowest state found from eight collinear starts. The list's distances and energies, per Mn, are from rougher runs with fewer k-points, on the structure relaxed from parallel spins. With the full k-points, and relaxed only where that promised a gain, this state lies 0.9 meV per Mn below parallel spins. Relaxing this order promised next to no gain, so its structure is the one to which the parallel start relaxed."]}}